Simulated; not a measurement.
{"property": "XPS core-level shifts at a defect", "host": "germanium", "formula": "Ge", "space_group": "Fd-3m", "defect": "B on a site of Ge next to P on a site of Ge", "symbol": "B_Ge–P_Ge(0)", "charge": 0, "series": ["Core-level shifts of B in germanium", "Core-level shifts of P in germanium", "Core-level shifts of the host's atoms around a guest on a site of Ge next to P on a site of Ge in germanium"], "method": "Every value is calculated by DFT, and not measured, in the plane-wave PAW program VASP 6.6.1. The cell has 216 sites, on the measured lattice (at 298 K, doi:10.1107/S0021889875010965), with one mean-value k-point, a cutoff of 410 eV, a finer grid for the density than usual and the PAW files B_GW, Ge_GW and P_GW. The Ge that gets a hole has Ge_d_GW instead, whose d shell is in the valence, both with the hole and without, but not in the relaxation or the table of atoms. The start is the lowest state of this charge in an earlier search of many sites, shapes and spins, in r²SCAN and HSE06. Its relaxation is in the meta-GGA r²SCAN, as a closed shell. That state's bonds, charges and core levels are used to choose at most three atoms, within 5.5 Å of the defect. On that structure, r²SCAN, the screened hybrid HSE06 and the GGA PBEsol give each one's binding energy as the difference of two total energies (ΔSCF), without and with a whole core hole. Its electron leaves the cell, the valence electrons relax, and the atoms and the other core electrons are held. The hole has no spin, and there is no spin–orbit coupling. Such an energy holds a constant of the PAW file, so only its shift is given, from a reference in the same supercell. Our own code aligns each cell with the perfect one by its far atoms' core levels, and takes out the potential of a charged defect's images, as Kumagai and Oba's point charges (Phys. Rev. B 89, 195205) in the crystal's calculated static permittivity. Bader charges are from critic2, with the smooth valence density summed in the whole density's basins, so they can differ from all-electron ones. The warm-ups start from neutral atoms' density, which in a charged cell draws a harmless warning from VASP's mixer (BRMIX).", "definitions": "A positive shift is to a higher binding energy. It's that between two peaks of one sample, with one Fermi level, in the limit of few defects. A defect that moves the Fermi level also moves all the peaks together, which isn't counted. A charged defect's own potential is counted, with no screening by free carriers or by a nearby defect of the other sign. The initial-state part is from the Kohn–Sham core level in the ground state, and the screening part is the rest, which is negative where the electrons screen the hole better than at the reference. The final state is the one that an SCF with a closed shell reached, and there are no satellites, widths or intensities. Few atoms lie beside a dilute defect, so a shift doesn't show that its peak could be seen. A small v is a vacancy.", "lab_check": "This method missed its lab check, whose mark was a mean miss of 25%. On 36 shifts of a host's atom with one or two known bonds changed, r²SCAN's mean miss was 0.63 eV, or 56% of the measured shifts' mean size (59% in HSE06 and 52% in PBEsol). Of the 34 that were measured at 0.3 eV or more, it gave 33 the right sign and 1 almost no shift, but it gave the smaller shift of Si–H in silicon the wrong sign. All are lines of O, C, Si, Ge or As, so no metal's line was checked, and none was measured at a lone defect in a bulk crystal. They are of the same bond at a surface, at an interface or in a film, where its strain, screening and charge differ. Our shift was too large in 13 of the 14 where our defect was charged (mostly O–H), and too small in 15 of the 22 where it was neutral. On 6 shifts between two forms of a guest, mostly in heavily doped or implanted samples, r²SCAN's mean miss was 2.55 eV (89%), with every sign right. Most of that miss is from two shifts in SiO₂ between forms of opposite charge, which it made about 2.5 times too large.", "known_error": "In our tests in r²SCAN, a cell about twice as large moved 35 shifts at 16 charged defects by a mean 0.02 eV (1.5% of their mean size) and at most 0.08, and 12 shifts at 6 neutral ones by a mean 0.04 eV (6%) and at most 0.15, at a deep defect in silicon. A cutoff of 600 eV with harder PAW files for the light elements moved 20 shifts by a mean 0.01 eV (0.7%). Like atoms' core levels in the perfect cells differ by up to 0.04 eV, and mostly by under 0.01, so a shift of under 0.1 eV means little. Searching 61 defects again, with three times the random moves, found a lower state at 7 of their 183 stable charges (4%).", "notes": ["With one k-point, atoms that should be alike beside a deep defect in silicon can differ in their places and shifts, and the most shifted of them is the one given. This host's narrow gap probably gives it the same error.", "In our test on one pair of gas molecules, the frozen core of this PAW file for B made the B 1s shift 7% larger than all-electron ΔSCF's in PySCF.", "In our tests on a few gas molecules, the frozen core of this PAW file for P made P 2p shifts about 8% larger than all-electron ΔSCF's in PySCF."], "lines": [{"line": "B 1s", "atom": "B1", "which": "the defect's own B", "neighbours_in_r²SCAN": "1 P at 2.06 Å and 3 Ge at 2.17 Å", "Bader_charge_in_r²SCAN_e": -0.06, "against": "the line of B_Ge(-1) in the same crystal", "shift_eV": {"r²SCAN": 0.68, "HSE06": 0.69, "PBEsol": 0.62}, "agreement_between_methods": "The three methods agree on the sign. They span 0.07 eV, or 11% of their mean size.", "parts_in_r²SCAN_eV": {"initial_state": 0.64, "screening": 0.04}, "alignment_and_images_included_in_r²SCAN_eV": 0.15, "reference_sites_in_r²SCAN": [{"neighbours": "4 Ge at 2.14 to 2.15 Å", "Bader_charge_e": -0.29}]}, {"line": "P 2p", "atom": "P2", "which": "the defect's own P", "neighbours_in_r²SCAN": "1 B at 2.06 Å and 3 Ge at 2.45 Å", "Bader_charge_in_r²SCAN_e": -0.56, "against": "the line of P_Ge(+1) in the same crystal", "note": "With the hole the lowest empty level lies only 0.20 eV in PBEsol above the highest filled one, at this k-point. So some charge may have fallen towards that hole, or another final state may lie close by, and this shift is less sure. With the hole in the reference the lowest empty level lies only 0.19 eV in PBEsol above the highest filled one, at this k-point. So some charge may have fallen towards that hole, or another final state may lie close by, and this shift is less sure.", "shift_eV": {"r²SCAN": -0.15, "HSE06": -0.14, "PBEsol": -0.13}, "agreement_between_methods": "The three methods agree on the sign. They span 0.02 eV, or 14% of their mean size.", "parts_in_r²SCAN_eV": {"initial_state": -0.18, "screening": 0.03}, "alignment_and_images_included_in_r²SCAN_eV": -0.17, "reference_sites_in_r²SCAN": [{"neighbours": "4 Ge at 2.42 Å", "Bader_charge_e": -0.59}]}, {"line": "Ge 2p", "atom": "Ge6", "which": "the Ge whose bonds the defect changes most, or one of several such, which is on or near a site of its own, 2.4 Å from the nearest part of the defect", "neighbours_in_r²SCAN": "1 P at 2.45 Å and 3 Ge at 2.46 to 2.49 Å", "Bader_charge_in_r²SCAN_e": 0.15, "against": "the line of Ge in the perfect crystal", "shift_eV": {"r²SCAN": 0.36, "HSE06": 0.38, "PBEsol": 0.32}, "agreement_between_methods": "The three methods agree on the sign. They span 0.06 eV, or 17% of their mean size.", "parts_in_r²SCAN_eV": {"initial_state": 0.34, "screening": 0.02}, "alignment_and_images_included_in_r²SCAN_eV": -0.02, "reference_sites_in_r²SCAN": [{"neighbours": "4 Ge at 2.45 Å", "Bader_charge_e": 0.0}]}], "structure_in_r²SCAN": {"shape": "One B lies on a 4-fold site of Ge, with 1 P at 2.06 Å and 3 Ge at 2.17 Å. One P lies on a 4-fold site of Ge, with 1 B at 2.06 Å and 3 Ge at 2.45 Å. Those two atoms are 2.06 Å apart.", "largest_force_eV_per_Å": 0.02, "triplet_above_the_closed_shell_at_this_structure_and_k_point_eV": 0.66, "references": {"B_Ge(-1)": "One B lies on a 4-fold site of Ge, with 4 Ge at 2.14 to 2.15 Å.", "P_Ge(+1)": "One P lies on a 4-fold site of Ge, with 4 Ge at 2.42 Å."}, "primitive_cell_Å": ["0.0000 2.8289 -2.8289", "-2.8285 -2.8288 0.0000", "0.0000 2.8289 2.8289"], "supercell_matrix": [[3, 6, 3], [3, 0, 3], [3, 0, -3]], "nearest_image_Å": 17}, "run_times": ["r²SCAN relaxation in VASP, with core levels and a triplet's single point, 3 runs (216 atoms): 1,087 to 1,301 s each on 16 vCPUs (AMD EPYC).", "r²SCAN relaxation of the perfect cell in VASP, with core levels (216 atoms): 403 s on 16 vCPUs (AMD EPYC).", "r²SCAN single point in VASP, and its Bader charges in critic2, 4 runs (216 atoms): 897 to 1,247 s each on 16 vCPUs (AMD EPYC).", "r²SCAN single points without a core hole and with each, in VASP, from a semilocal warm-up, 5 runs (216 atoms): 751 to 1,418 s each on 16 vCPUs (AMD EPYC, Intel Xeon).", "HSE06 single point without a core hole, in VASP, from a semilocal warm-up, 6 runs (216 atoms): 1,335 to 2,755 s each on 16 vCPUs (AMD EPYC, Intel Xeon).", "HSE06 single point with a core hole, in VASP, from a semilocal warm-up, 6 runs (216 atoms): 1,424 to 2,046 s each on 16 vCPUs (AMD EPYC, Intel Xeon).", "PBEsol single points without a core hole and with each, in VASP, from a semilocal warm-up, 5 runs (216 atoms): 379 to 681 s each on 16 vCPUs (AMD EPYC).", "PBEsol single point without a core hole, in VASP, from a semilocal warm-up (216 atoms): 180 s on 16 vCPUs (AMD EPYC)."]}